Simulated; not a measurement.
{"formula": "Sc6InS4", "space_group": "Cmcm", "property": "relaxed structure and formation energy", "method": {"name": "r²SCAN", "program": "dft", "known_error": "On compounds other than oxides and halides in our tests, it missed measured formation enthalpies by 0.06 eV per atom and volumes by 1.6% on average. Its competing phases and elements may have used any of our builds. Put on one zero, their energies agreed within 0.13 meV per atom in nine of ten, but about one magnetic run in fifty ended in another state."}, "notes": ["A learned potential took the relaxation's first steps, and DFT finished it. No distortion of lower symmetry was looked for, except any that an order of spins or orbitals brings, so the crystal may be unstable against one.", "The hull is built from a list of measured and predicted phases of these elements, in the same method. Most of those were relaxed by a learned potential and then loosely by DFT, which in a few left the potential's cell as it was.", "In our tests the cohesive energies of 22 transition metals missed by 0.4 eV per atom on average, and a compound carries its elements' errors in proportion.", "The states at the Fermi level are averaged over about 0.1 eV.", "A label such as Sc1 counts that element's sites, in the structure's order.", "The formation energy is relative to hcp Sc (ferromagnetic in r²SCAN, unlike the real metal; the moments lower that metal by about 40 meV per Sc atom), tetragonal In and orthorhombic S₈.", "Our list of phases has no other structure of this formula, so none was compared."], "structure": {"cell": {"a": 3.685, "b": 12.318, "c": 18.866}, "sites": [["Sc", "4a", 0, 0, 0], ["Sc", "4c", 0, 0.1438, 0.25], ["Sc", "8f", 0, 0.2731, 0.5849], ["Sc", "8f", 0, 0.4599, 0.1586], ["In", "4c", 0, 0.8305, 0.25], ["S", "8f", 0, 0.0915, 0.1214], ["S", "8f", 0, 0.3617, 0.0403]], "relaxed_in": "r²SCAN", "before_relaxation": {"source": "a guess, made by putting other elements into another crystal's structure, and relaxing or resizing it with learned potentials", "space_group": "Cmcm", "cell": {"a": 3.7, "b": 12.268, "c": 18.824}, "sites": [["Sc", "4a", 0, 0, 0], ["Sc", "4c", 0, 0.1461, 0.25], ["Sc", "8f", 0, 0.2697, 0.5902], ["Sc", "8f", 0, 0.4599, 0.1601], ["In", "4c", 0, 0.8313, 0.25], ["S", "8f", 0, 0.0914, 0.1211], ["S", "8f", 0, 0.3609, 0.0394]]}}, "values": {"formation_energy_eV_per_atom": -1.681, "energy_above_hull_meV_per_atom": 0, "cohesive_energy_eV_per_atom": 5.17, "band_gap_eV": 0.0, "states_at_fermi_level_per_eV_per_atom": 0.53, "unenhanced_sommerfeld_coefficient_mJ_per_K2_per_mol_of_atoms": 1.25, "density_g_per_cm3": 3.98, "volume_Å3_per_atom": 19.46, "magnetic_order": "none", "dimensions_of_bonding": 3, "is_polar": false, "nearest_neighbours_Å": {"Sc–S": 2.51, "Sc–In": 2.95}, "neighbours": {"Sc1": "6 S (2 at 2.55 and 4 at 2.62 Å) and 12 Sc at 3.55 to 3.73 Å [ScS₆ octahedron]", "Sc2": "2 S at 2.51 Å (150° apart), 2 In at 2.95 Å and 10 Sc (4 at 3.39, 2 at 3.68 and 4 at 3.76 Å)", "Sc3": "5 S (2 at 2.58, 1 at 2.60 and 2 at 2.62 Å), 1 In at 3.37 Å and 12 Sc at 3.57 to 3.76 Å", "Sc4": "3 S (1 at 2.54 and 2 at 2.55 Å), 2 In at 2.98 Å and 10 Sc at 3.39 to 3.68 Å", "In": "8 Sc (2 at 2.95, 4 at 2.98 and 2 at 3.37 Å)", "S1": "6 Sc (1 at 2.51, 3 at 2.55 and 2 at 2.58 Å)", "S2": "6 Sc (1 at 2.54, 1 at 2.60 and 4 at 2.62 Å)"}, "shortest_distances_of_other_pairs_Å": {"In–In": 3.68}, "lowest_mixture_of_other_formulas": [{"formula": "ScS", "space_group": "P6_3/mmc", "share_of_atoms": 0.727, "formation_energy_eV_per_atom": -2.123, "structure_is_by_analogy": true}, {"formula": "Sc2In", "space_group": "P6_3/mmc", "share_of_atoms": 0.273, "formation_energy_eV_per_atom": -0.477, "structure_is_from": "the Materials Project"}], "energy_above_that_mixture_meV_per_atom": -7}, "notes_on_the_results": {"notes": ["Through its 2 to 6 S, each Sc shares edges with 0 to 12 Sc, and corners with 6 to 10 Sc (Sc–S–Sc 84 to 179°). That count leaves out In.", "No lower state came from starting with parallel or opposed spins."]}, "run_times": {"relaxation_and_ground_state": ["The learned potential PET-MAD, first guess at the structure, which DFT may not use (22 atoms): 10 s on 4 vCPUs (Intel Xeon).", "r²SCAN single point, 2 runs (22 atoms): 24 s (80 k-points, light settings) and 33 s (20 k-points, spin-polarised) on 4 vCPUs (AMD EPYC).", "r²SCAN single point, 14 runs: from 16 s (22 atoms, 80 k-points, spin-polarised, light settings) to 29 s (44 atoms, 40 k-points, spin-polarised, light settings) on 16 vCPUs, summing to 5.0 min.", "r²SCAN relaxation (22 atoms, 80 k-points, 6 steps): 25 s on 16 vCPUs (AMD EPYC).", "r²SCAN single point with band energies (22 atoms, 216 k-points, bands at 126 k-points): 36 s on 16 vCPUs (AMD EPYC).", "Together these used 1.7 vCPU-hours."]}}